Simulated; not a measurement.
{"material": "P2₁/m Ir₄Si₅(100) on Fm-3m InTe(110)", "family": "joints between two conductors", "design": {"substrate": "InTe", "film": "Ir4Si5", "fit": 1}, "method": "One abrupt interface between two stoichiometric slabs in vacuum, at 0 K, with the film strained to the substrate. Indices are on the axes of each space group's standard setting. Each crystal was relaxed beforehand in r²SCAN+rVV10 in VASP. The learned potential PET-MAD ranked its faces and endings, and with D3 chose the arrangement, and but for magnetic metals and some other magnets set the film's thinning and inner displacements and each slab's far face, which DFT holds as they are. r²SCAN+rVV10 in our DFT code (PAW, 480 eV, dipole correction) relaxed up to 6 Å on each side of the interface, and the same atoms of each slab alone, for up to three pairs of endings. The values are those of the pair with the highest work of separation less the cost of its two cuts, which is the potential's less what the bare slabs gain in DFT.", "check_against_measurements": {"summary": "The works were compared with published values for 30 pairs. The 6 pairs of solid elements, whose values rest on estimated surface energies, were 0.27 J/m² off (root mean square), but the 24 of a metal on a carbide, nitride or boride, mostly measured as liquid drops and then raised by 28% (the median by which the solid metals' calculated surface energies exceed their liquids' measured surface tensions), were 1.3 J/m² too high on average, and their differences hardly beat predicting none (1.15 against 1.26 J/m²). The work functions of 41 faces, nearly all of elements, were 0.31 eV off, and 0.11 eV too low on average. Works between other compounds, and the distance, are unchecked. About a fifth of the library was added after this comparison: most of its magnets, ordered alloys and semimetals, every crystal of over 24 atoms, and those with Pr, Nd or a noble gas.", "properties": {"work of separation": {"bar": "missed, with an error in a change of 1.18 J/m², against a bar of 0.45 and 1.44 for predicting no change", "least_change_taken_as_resolved": "1.45 J/m²"}, "contact potential": {"bar": "missed, with an error in a change of 0.41 eV, against a bar of 0.30 and 0.82 for predicting no change", "least_change_taken_as_resolved": "0.45 eV"}}}, "warnings": ["Nothing tests how far the two crystals would react in time, or whether this interface could be grown. Other faces, endings or oxygen contents can give very different values."], "caution": "Some of these results are doubtful; see the notes after them.", "substrate": {"formula": "InTe", "space_group": "Fm-3m", "lattice_lengths_A": [6.197, 6.197, 6.197], "face": "(110)", "cells_in_the_ending": 1, "outer_planes_before_relaxing": "InTe, InTe at 2.2 Å", "on_the_relaxed_bare_face": "each element's outermost atom lies at a depth of 0.0 Å for In and 0.0 Å for Te", "bare_work_function_eV": 4.45}, "film": {"formula": "Ir4Si5", "space_group": "P2_1/m", "lattice_lengths_A": [5.893, 3.611, 12.346], "face": "(100)", "cells_in_the_ending": 1, "outer_planes_before_relaxing": "Si, IrSi at 0.8 Å, Ir at 1.4 Å, Ir₂ at 1.9 Å", "on_the_relaxed_bare_face": "each element's outermost atom lies at a depth of 0.0 Å for Si and 0.4 Å for Ir", "note": "The lattice lengths are the unstrained crystal's, and the bare levels the strained film's.", "bare_work_function_eV": 4.75}, "fit": "3 cells of Ir₄Si₅(100) on 5 of InTe(110), with [010] along [1-11], in 135.8 Å² and 168 atoms; the film is strained by +2.5% and −0.9% in the plane and −0.2% along its normal", "values": {"work_of_separation_J_per_m2": 1.29, "shortest_distance_across_A": 2.57, "contact_potential_eV": 0.29}, "standard_errors": {}, "definitions": {"work_of_separation_J_per_m2": "The energy to part the interface into two relaxed slabs, with the film still strained.", "shortest_distance_across_A": "The shortest distance between an atom of the substrate and one of the film.", "contact_potential_eV": "The film's work function less the substrate's, on the bare faces that join."}, "search": ["the learned potential PET-MAD, with D3's dispersion, relaxed 32 placings, and has a work of separation of 1.23 J/m² for this one", "InTe ends, before relaxing and in one cell of its face, in InTe, InTe at 2.2 Å", "Ir₄Si₅ ends, before relaxing and in one cell of its face, in Si, IrSi at 0.8 Å, Ir at 1.4 Å, Ir₂ at 1.9 Å"], "other_endings": [], "bonding": "shortest distance across 2.57 Å (Si–Te, the film's atom first); contacts within 1.17 times their covalent radii and 0.7 Å of both atoms' shortest: Si–Te 2.2 per nm² at 2.57–2.61 Å, Si–In 2.2 per nm² at 2.58–2.89 Å, Ir–In 4.4 per nm² at 2.72–2.96 Å, Ir–Te 2.9 per nm² at 2.74–2.98 Å", "structure": {"cell_A": [[-8.765, 6.197, 0.0], [-4.382, -12.395, 0.0], [0.0, 0.0, 38.4]], "symbols": "In Te In Te In Te In Te In Te In Te In Te In Te In Te In Te In Te In Te In Te In Te In Te In Te In Te In Te In Te In Te In Te In Te In Te In Te In Te In Te In Te In Te In Te In Te Si Ir Si Ir Ir Ir Si Si Si Si Si Si Ir Ir Ir Si Ir Si Si Ir Si Ir Ir Ir Si Si Si Si Si Si Ir Ir Ir Si Ir Si Si Ir Si Ir Ir Ir Si Si Si Si Si Si Ir Ir Ir Si Ir Si Si Ir Si Ir Ir Ir Si Si Si Si Si Si Ir Ir Ir Si Ir Si Si Ir Si Ir Ir Ir Si Si Si Si Si Si Ir Ir Ir Si Ir Si Si Ir Si Ir Ir Ir Si Si Si Si Si Si Ir Ir Ir Si Ir Si", "substrate_atoms": 60, "positions_from_the_learned_potential_A": [[-6.57, -3.11, 7.5], [-6.57, -6.21, 7.25], [-8.76, -6.21, 9.29], [-8.77, -3.11, 9.64], [-6.57, -3.1, 11.77], [-6.58, -6.2, 11.69], [-8.73, -6.22, 13.89], [-8.91, -3.09, 13.95], [-6.9, -3.23, 16.16], [-6.41, -6.24, 16.72], [-7.5, -5.83, 19.57], [-8.97, -3.3, 18.68], [-6.57, 3.09, 7.5], [-6.57, -0.01, 7.25], [-8.76, -0.01, 9.29], [-8.77, 3.09, 9.64], [-6.57, 3.1, 11.77], [-6.58, -0.0, 11.69], [-8.75, -0.04, 13.8], [-8.81, 3.08, 13.87], [-6.64, 3.08, 16.0], [-6.49, -0.08, 15.82], [-8.33, 0.29, 17.88], [-9.03, 3.19, 18.13], [-2.19, -3.11, 7.5], [-10.95, -0.01, 7.25], [-4.37, -6.21, 9.29], [-4.38, -3.11, 9.64], [-2.19, -3.1, 11.77], [-2.19, -6.2, 11.69], [-4.38, -6.18, 13.94], [-4.41, -3.05, 13.97], [-2.14, -3.08, 15.96], [-10.88, 0.05, 16.27], [-4.02, -6.54, 18.59], [-4.45, -2.83, 17.8], [-6.57, -9.31, 7.5], [-2.19, -0.01, 7.25], [-4.37, -0.01, 9.29], [-4.38, 3.09, 9.64], [-6.57, -9.3, 11.77], [-2.19, -0.0, 11.69], [-4.32, 0.03, 13.71], [-8.71, -9.33, 13.97], [-6.4, -9.25, 16.35], [-2.2, 0.04, 16.06], [-3.69, 0.2, 18.66], [-4.38, 2.9, 18.0], [-10.96, -3.11, 7.5], [-10.95, -6.21, 7.25], [-8.76, 6.19, 9.29], [-4.38, -9.31, 9.64], [-10.96, -3.1, 11.77], [-10.96, -6.2, 11.69], [-13.04, -6.17, 13.92], [-4.44, -9.29, 14.02], [-11.02, -3.12, 16.29], [-10.95, -6.24, 16.27], [-8.74, 6.15, 18.1], [-4.52, -9.35, 18.76], [-8.52, -7.57, 31.15], [-3.6, 2.5, 30.68], [-7.34, 0.31, 30.52], [-6.31, -7.53, 29.85], [-6.81, -2.04, 29.63], [-5.16, 0.3, 29.72], [-5.61, 2.76, 29.37], [-7.44, -9.14, 28.6], [-5.17, -5.92, 28.54], [-7.79, -6.52, 28.28], [-8.52, -1.36, 28.26], [-5.93, -0.8, 27.69], [-6.38, 1.67, 27.35], [-9.1, -8.38, 27.23], [-6.68, -4.95, 26.77], [-4.26, 1.57, 26.21], [-7.9, -0.48, 26.19], [-7.98, -6.78, 25.76], [-7.35, -2.8, 25.43], [-7.4, -9.09, 24.91], [-6.66, 1.24, 24.98], [-5.67, -6.72, 24.35], [-6.24, -1.21, 23.95], [-4.53, 1.12, 23.87], [-9.35, -8.76, 23.49], [-6.76, -8.24, 22.79], [-7.56, -3.06, 22.82], [-7.18, -5.71, 22.69], [-7.91, -0.48, 22.59], [-5.37, -0.01, 21.93], [-5.6, 2.42, 21.52], [-8.53, -7.46, 21.47], [-9.15, -1.99, 21.28], [-7.87, -9.59, 20.45], [-7.23, 0.09, 20.45], [-6.98, -2.28, 20.07], [-5.6, -9.63, 31.15], [-0.67, 0.44, 30.68], [-4.42, -1.75, 30.52], [-12.16, -3.4, 29.85], [-3.89, -4.1, 29.63], [-2.24, -1.77, 29.72], [-2.69, 0.69, 29.37], [-4.52, -11.2, 28.6], [-11.01, -1.78, 28.54], [-4.86, -8.58, 28.28], [-5.6, -3.42, 28.26], [-3.01, -2.87, 27.69], [-3.46, -0.4, 27.35], [-6.18, -10.45, 27.23], [-3.75, -7.02, 26.77], [-1.34, -0.49, 26.21], [-4.98, -2.54, 26.19], [-5.05, -8.85, 25.76], [-4.41, -4.86, 25.46], [-4.51, -11.15, 24.94], [-3.75, -0.82, 25.0], [-11.59, -2.53, 24.36], [-3.29, -3.23, 23.97], [-1.69, -0.87, 23.79], [-6.44, -10.8, 23.4], [-3.9, -10.29, 22.87], [-4.52, -5.12, 22.95], [-4.28, -7.8, 22.52], [-4.94, -2.5, 22.58], [-2.47, -1.88, 21.74], [-3.0, 0.59, 21.34], [-5.52, -9.64, 21.35], [-5.97, -4.15, 21.32], [-0.78, 0.33, 20.6], [-4.6, -1.71, 20.37], [-3.86, -4.04, 19.99], [-11.45, -5.5, 31.15], [-6.52, 4.57, 30.68], [-1.49, -3.82, 30.52], [-9.24, -5.47, 29.85], [-9.73, 0.03, 29.63], [-8.08, 2.36, 29.72], [-8.53, 4.82, 29.37], [-10.36, -7.07, 28.6], [-8.09, -3.85, 28.54], [-10.71, -4.45, 28.28], [-2.67, -5.49, 28.26], [-8.86, 1.27, 27.69], [-9.3, 3.74, 27.35], [-12.02, -6.31, 27.23], [-9.6, -2.89, 26.77], [-7.18, 3.64, 26.21], [-2.06, -4.61, 26.19], [-10.9, -4.72, 25.76], [-10.26, -0.71, 25.47], [-10.34, -7.02, 24.96], [-9.59, 3.34, 24.94], [-8.65, -4.6, 24.38], [-9.12, 0.88, 23.96], [-7.44, 3.19, 23.81], [-12.33, -6.73, 23.5], [-9.73, -6.13, 22.91], [-10.46, -0.92, 22.95], [-10.2, -3.65, 22.62], [-1.98, -4.48, 22.59], [-8.1, 2.11, 21.71], [-8.72, 4.55, 21.53], [-11.46, -5.52, 21.57], [-3.1, -6.12, 21.27], [-6.51, 4.44, 20.78], [-1.52, -3.75, 20.46], [-9.62, 0.19, 20.18]], "relaxed_positions_A": [[-6.57, -3.11, 7.5], [-6.57, -6.21, 7.25], [-8.76, -6.21, 9.29], [-8.77, -3.11, 9.64], [-6.57, -3.1, 11.77], [-6.58, -6.2, 11.69], [-8.76, -6.22, 13.87], [-8.9, -3.11, 13.99], [-6.78, -3.22, 16.06], [-6.45, -6.21, 16.72], [-7.61, -5.71, 19.57], [-8.94, -3.14, 18.6], [-6.57, 3.09, 7.5], [-6.57, -0.01, 7.25], [-8.76, -0.01, 9.29], [-8.77, 3.09, 9.64], [-6.57, 3.1, 11.77], [-6.58, -0.0, 11.69], [-8.72, -0.05, 13.78], [-8.79, 3.07, 13.9], [-6.64, 3.1, 15.98], [-6.5, -0.08, 15.91], [-8.48, 0.15, 17.82], [-8.95, 3.17, 18.18], [-2.19, -3.11, 7.5], [-10.95, -0.01, 7.25], [-4.37, -6.21, 9.29], [-4.38, -3.11, 9.64], [-2.19, -3.1, 11.77], [-2.19, -6.2, 11.69], [-4.38, -6.17, 13.87], [-4.41, -3.06, 14.02], [-2.09, -3.08, 16.0], [-10.99, 0.04, 16.22], [-4.04, -6.54, 18.57], [-4.39, -2.83, 17.83], [-6.57, -9.31, 7.5], [-2.19, -0.01, 7.25], [-4.37, -0.01, 9.29], [-4.38, 3.09, 9.64], [-6.57, -9.3, 11.77], [-2.19, -0.0, 11.69], [-4.33, 0.04, 13.72], [-8.7, -9.31, 14.02], [-6.4, -9.23, 16.35], [-2.2, 0.04, 16.08], [-3.68, 0.2, 18.7], [-4.38, 2.9, 18.02], [-10.96, -3.11, 7.5], [-10.95, -6.21, 7.25], [-8.76, 6.19, 9.29], [-4.38, -9.31, 9.64], [-10.96, -3.1, 11.77], [-10.96, -6.2, 11.69], [-13.03, -6.17, 13.91], [-4.42, -9.25, 14.07], [-11.01, -3.16, 16.25], [-10.9, -6.24, 16.33], [-8.78, 6.14, 18.07], [-4.52, -9.34, 18.79], [-8.54, -7.57, 31.18], [-3.61, 2.5, 30.72], [-7.35, 0.31, 30.56], [-6.33, -7.53, 29.88], [-6.82, -2.04, 29.67], [-5.17, 0.3, 29.76], [-5.62, 2.76, 29.41], [-7.45, -9.13, 28.64], [-5.18, -5.91, 28.57], [-7.8, -6.52, 28.32], [-8.53, -1.35, 28.3], [-5.95, -0.8, 27.72], [-6.39, 1.67, 27.39], [-9.11, -8.38, 27.27], [-6.69, -4.95, 26.8], [-4.27, 1.57, 26.25], [-7.91, -0.48, 26.23], [-7.99, -6.78, 25.79], [-7.36, -2.8, 25.49], [-7.41, -9.1, 24.93], [-6.67, 1.25, 25.0], [-5.67, -6.72, 24.4], [-6.26, -1.24, 23.96], [-4.55, 1.11, 23.91], [-9.37, -8.77, 23.53], [-6.78, -8.23, 22.84], [-7.58, -3.07, 22.88], [-7.18, -5.69, 22.75], [-7.94, -0.48, 22.6], [-5.38, -0.0, 21.97], [-5.6, 2.44, 21.56], [-8.49, -7.43, 21.49], [-9.19, -2.01, 21.35], [-7.93, -9.61, 20.45], [-7.24, 0.14, 20.51], [-6.99, -2.25, 20.09], [-5.61, -9.63, 31.18], [-0.69, 0.44, 30.72], [-4.43, -1.75, 30.56], [-12.17, -3.4, 29.88], [-3.9, -4.1, 29.67], [-2.25, -1.77, 29.76], [-2.7, 0.69, 29.41], [-4.53, -11.2, 28.64], [-11.02, -1.78, 28.57], [-4.88, -8.58, 28.32], [-5.61, -3.42, 28.3], [-3.02, -2.86, 27.72], [-3.47, -0.39, 27.39], [-6.19, -10.44, 27.27], [-3.77, -7.02, 26.8], [-1.35, -0.49, 26.25], [-4.99, -2.54, 26.23], [-5.07, -8.85, 25.79], [-4.42, -4.85, 25.49], [-4.52, -11.16, 24.95], [-3.76, -0.82, 25.03], [-11.62, -2.52, 24.41], [-3.29, -3.24, 23.97], [-1.69, -0.88, 23.83], [-6.47, -10.81, 23.43], [-3.92, -10.28, 22.87], [-4.54, -5.11, 22.97], [-4.29, -7.78, 22.56], [-4.95, -2.52, 22.61], [-2.46, -1.91, 21.79], [-3.02, 0.6, 21.38], [-5.56, -9.6, 21.38], [-6.02, -4.15, 21.33], [-0.82, 0.32, 20.57], [-4.59, -1.73, 20.41], [-3.82, -4.05, 20.02], [-11.46, -5.5, 31.18], [-6.53, 4.57, 30.72], [-1.51, -3.82, 30.56], [-9.25, -5.47, 29.88], [-9.74, 0.03, 29.67], [-8.09, 2.36, 29.76], [-8.54, 4.82, 29.41], [-10.38, -7.07, 28.64], [-8.1, -3.85, 28.57], [-10.72, -4.45, 28.32], [-2.69, -5.49, 28.3], [-8.87, 1.27, 27.72], [-9.31, 3.74, 27.39], [-12.03, -6.31, 27.27], [-9.61, -2.88, 26.8], [-7.19, 3.64, 26.25], [-2.07, -4.61, 26.23], [-10.91, -4.72, 25.79], [-10.28, -0.72, 25.51], [-10.36, -7.03, 24.98], [-9.6, 3.34, 24.97], [-8.65, -4.61, 24.45], [-9.15, 0.87, 23.97], [-7.47, 3.2, 23.85], [-12.33, -6.72, 23.52], [-9.7, -6.13, 22.95], [-10.49, -0.92, 23.0], [-10.2, -3.65, 22.72], [-1.99, -4.5, 22.59], [-8.11, 2.1, 21.78], [-8.7, 4.59, 21.52], [-11.42, -5.51, 21.62], [-3.11, -6.13, 21.27], [-6.51, 4.42, 20.77], [-1.46, -3.74, 20.49], [-9.66, 0.13, 20.12]], "largest_force_eV_per_A": 0.062}, "notes_on_the_results": {"warnings": ["The joined cell has rearranged, moving an atom of In in InTe by 1.8 Å, and another search could end elsewhere.", "The crystals have begun to react or mix, and the values include that. These atoms have lost at least half of their shortest bonds to their own crystal, and are bonded to the other: 1 In of InTe (from Te to Ir)."]}, "run_times": ["structure search with the learned potential PET-MAD and D3 (168 atoms): 240 s on 16 vCPUs (Intel Xeon).", "r²SCAN+rVV10 relaxation of a slab in our DFT code, 3 runs (60 to 168 atoms): 90 to 408 s each on 16 vCPUs (AMD EPYC).", "r²SCAN+rVV10 single point of a slab in our DFT code (168 atoms): 555 s on 60 vCPUs (Intel Xeon).", "r²SCAN+rVV10 single point of a slab in our DFT code, 2 runs (60 to 108 atoms): 87 to 145 s each on 16 vCPUs (AMD EPYC)."]}